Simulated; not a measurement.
{"subject": "A step of wet etching: the Hf–N bond of HfF₃–NHHf(OH)₃, attacked in water by water, with 3 further water molecules", "context": "The cluster is a free molecule that stands for one site of the oxidised surface of a nitride of Hf, with no lattice to hold it. A metal starts with at most four neighbours here, fewer than it has in many solids, and so may react far more easily than its film. Its levels include its uptake of water, which is taken to be fast, so they aren't like for like with a nonmetal's. It can take up only the case's own few waters, which it shares with any second metal, so it may still have too few. The etchant is met in rinses and every aqueous bath. Clusters and etchants are crossed systematically, so this needn't be a workable etch, and one step's rate isn't a film's etch rate.", "cluster_smiles": "[OH][Hf]([OH])([OH])[NH:2][Hf:1]([F])([F])[F]", "etchant_smiles": "[OH2:3]", "numbered_atoms": "1 is the centre, 2 leaves it, and 3 or an atom like it attacks. Protons on N, O, S and halogens are free to move, so the names are of the starting forms.", "total_charge": 0, "method": {"search": "A learned potential (OrbMol-v2), with a correction for the solvent that we fitted to DFT, searched at random for the complexes, intermediates and saddles, with protons passing directly or by way of the other molecules. It kept only paths on which the named etchant breaks the named bond, though a water may bind the centre too, and which leave the cluster's other bonds whole. So an attack by another of the molecules, on another bond or on a capping group may be faster. It also left out structures with a further bridge to a metal, which can be much lower. Most of that search ran on a quicker network that we taught to copy the potential, which then refined the lowest. A second search tried more of the waters on each metal, and other ways of sharing them and their protons, at the minima and saddles of the likelier paths, and a third did so again at those that then seemed to decide the barrier. DFT converged those that seemed clearly lower, and ωB97M-V chose among them. B3LYP-D4 binds each of a metal's ligands about 10 kJ/mol more weakly than ωB97M-V. That, and its liking for H₃O⁺, were then allowed for in choosing those forms, the paths and the side wells. All structures are closed shells, so no path by way of radicals, or of the solid's own electrons and holes, was searched.", "structures_and_vibrations": "B3LYP-D4 in PySCF, in a C-PCM continuum of water with SMD's radii (but at least 2 Å for metals), then converged the lowest candidates, followed each saddle downhill to both its ends by relaxations in short steps, and gave the vibrations, by differences of its forces. Its basis is def2-SVP on H to F, and def2-TZVP on heavier atoms without the main groups' f functions, with diffuse functions on N, chalcogens and halogens. Every structure, vibration and energy here is from DFT or beyond. ", "energies": "Final energies are single points by PySCF, in the def2-TZVPD basis with density fitting, in SMD's continuum of water at 25 °C, with SMD18's radii for Br and I and at least 2 Å for each metal. Elements past Kr have def2's scalar-relativistic core potentials, and there is no other relativity, no spin–orbit coupling and no counterpoise correction. The second continuum is C-PCM, with 1.2 times the van der Waals radii (1.32 Å for H, and at least 2.4 Å for metals) and no surface tensions. The values in a vacuum are on the same structures. There most ions with two or more negative charges don't bind their last electrons, which only the basis holds in. CCSD(T) is a composite estimate of its basis limit in a vacuum, with ωB97M-V's solvation energy added: Hartree–Fock in quadruple zeta, MP2's correlation extrapolated from triple and quadruple zeta (both by PySCF), and Psi4's DLPNO-CCSD(T) less its local MP2 in triple zeta, with its normal cut-offs, but for a tight one on pairs and looser ones on triples. The bases are jun-cc-pV(n+d)Z for H, B to F and Al to Cl, cc-pwCVnZ for the d block, and aug-cc-pwCVnZ less its highest diffuse shell for the heavier p block, with core potentials from Cu on. The d block's outer cores and the heavier p block's d shells are correlated, and other cores are frozen. On 14 small reactions of ours, the local approximation was 0.014 eV (0.6% of their mean size) from canonical CCSD(T) on average, and at most 0.04 eV (3%), and bound every complex a little too weakly.", "charges_and_bond_orders": "Charges, Wiberg's bond orders (both in intrinsic atomic orbitals) and frontier levels are ωB97M-V's in SMD. Atoms are numbered by their lines in that point's own structure, and angles are in degrees.", "free_energies": "A free energy adds to each method's energy the zero-point and thermal terms of a rigid rotor and harmonic oscillator, with Grimme's free-rotor entropy for soft modes, at 1 mol/L. Each state is the lowest arrangement that was found for it, with no symmetry number or entropy of conformers, so values are for one bond. Changes of conformer and of hydrogen bonds, the moves of protons away from an intermediate's centre or within the reactants' and products' complexes, and a metal's uptake of water are all taken to be fast.", "barriers_and_rates": "The barrier is the largest rise in free energy along the path, from the separate reactants, their complex, or any intermediate that is reached before that rise's top. B3LYP-D4, with estimated thermal terms, judges which minima off the path are so reached. But where such a minimum seemed deep enough to raise the barrier, and its way in lay within about 30 kJ/mol of that top, ωB97M-V at 25 °C settles it for all methods. Every method's barrier is along the path that is lowest by ωB97M-V, which needn't be its own lowest. Rates are Eyring's, with no tunnelling or recrossing. The continuum is that of pure water at 25 °C at every temperature, which is a rough stand-in for a hot or concentrated bath, and its own entropy is counted in the energy. Bringing molecules together costs a gas's entropy here, so a barrier from the separate reactants probably grows too fast with temperature, by roughly 15 kJ/mol in 100 K, and these rates give no reliable activation energy."}, "known_errors": "These calculations missed their check against measurements, in every method. On 31 measured rates of molecules in water, ωB97M-V's barriers are 13 kJ/mol (17%) off on average, which is over a hundredfold in rate. It orders 49 of 53 clearly different pairs of molecules' rates rightly, but its differences are about as far off as the measured ones are large. Against 19 etch rates of Si, Ge and their compounds, each taken as one site's barrier, it's 27 kJ/mol (30%) off, and orders only 16 of 21 clear pairs rightly, so it doesn't predict selectivities. Its 22 activation energies are 30 kJ/mol (51%) too low on average. No molecule tested an oxidation, fluoride's attack on Si, or any bond of Si or Ge but Si–O, and nothing tested HfO₂, ZrO₂, a low-k film or any III–V compound but AlN. For metals, ωB97M-V's barriers are 15 kJ/mol (29%) too low on average for eight exchanges on dissolved Al and Ga. Against nine etch rates of metals' oxides they are 44 (54%) too low, and order only 8 of 14 clear pairs rightly. In our own tests, three new searches in place of the one, with an earlier and less thorough way of following them up, moved 102 barriers by 4 kJ/mol (6%) on average, 13 of them by over 10, and by at most 26. Converging and vibrating the structures again in a triple-zeta basis on every atom moved 21 smaller cases' barriers by 1.2 kJ/mol (1.4%) on average, and by at most 4. The forces leave out the grid's response. Adding it, on a finer grid, moved 34 structures' free energies by 0.3 kJ/mol on average (0.4% of a typical barrier), and by at most 3.", "separate_reactants": {"about": "The zero of every level is the cluster alone at 1 mol/L, and the etchant together with its waters at 13.8 mol/L, which is pure water's 55.3 shared among such clusters, each in the continuum. Its metal has taken up no more water there, so the other levels include any that it then binds.", "cluster": {"centre": "Hf6", "centre's_charge": 1.99, "centre's_neighbours": [{"atoms": "Hf6–N5", "group": "NH(Hf), which leaves", "length_ang": 2.016, "bond_order": 1.01, "charge": -1.08, "hydrogen_bonds_accepted": 0}, {"atoms": "Hf6–F7", "group": "F", "length_ang": 1.961, "bond_order": 0.72, "charge": -0.56, "hydrogen_bonds_accepted": 0, "angle_from_the_leaving_atom": 107}, {"atoms": "Hf6–F8", "group": "F", "length_ang": 1.953, "bond_order": 0.76, "charge": -0.55, "hydrogen_bonds_accepted": 0, "angle_from_the_leaving_atom": 108}, {"atoms": "Hf6–F9", "group": "F", "length_ang": 1.96, "bond_order": 0.73, "charge": -0.56, "hydrogen_bonds_accepted": 0, "angle_from_the_leaving_atom": 108}], "highest_filled_eV": -9.815, "lowest_empty_eV": 0.48, "imaginary_modes_counted_as_real_per_cm": ["20i"]}, "etchant_with_its_waters": {"molecules": "4 H₂O", "highest_filled_eV": -11.552}}, "mechanism": "hydrolysis, in which the metal's uptake of water isn't counted as a step of its own", "lowest_path_found": [{"point": "the reactants' complex", "molecules": "Hf₂H₁₂NO₇F₃", "free_energy_at_25_C_kJ_per_mol": {"ωB97M-V": -204.4, "PBE0-D3(BJ)": -173.5, "r²SCAN-D4": -195.4, "LC-ωPBE-D3(BJ)": -205.4, "ωB97M-V in C-PCM": -254.0}, "energy_without_thermal_terms_by_ωB97M-V_kJ_per_mol": -274.6, "centre": "Hf6", "centre's_charge": 1.84, "centre's_neighbours": [{"atoms": "Hf6–N5", "group": "NH₂(Hf), which leaves", "length_ang": 2.299, "bond_order": 0.43, "charge": -0.98, "hydrogen_bonds_accepted": 0}, {"atoms": "Hf6–F7", "group": "F", "length_ang": 1.991, "bond_order": 0.68, "charge": -0.58, "hydrogen_bonds_accepted": 0, "angle_from_the_leaving_atom": 90}, {"atoms": "Hf6–F8", "group": "F", "length_ang": 2.014, "bond_order": 0.63, "charge": -0.61, "hydrogen_bonds_accepted": 0, "angle_from_the_leaving_atom": 88}, {"atoms": "Hf6–F9", "group": "F", "length_ang": 2.007, "bond_order": 0.67, "charge": -0.59, "hydrogen_bonds_accepted": 0, "angle_from_the_leaving_atom": 176}, {"atoms": "Hf6–O12", "group": "OH₂", "length_ang": 2.243, "bond_order": 0.37, "charge": -0.73, "hydrogen_bonds_accepted": 0, "angle_from_the_leaving_atom": 90}, {"atoms": "Hf6–O13", "group": "OH", "length_ang": 2.072, "bond_order": 0.65, "charge": -0.86, "hydrogen_bonds_accepted": 1, "angle_from_the_leaving_atom": 84}]}, {"point": "saddle 1", "what": "Between the two ends of its descents, Hf6–N5 breaks.", "unstable_mode_per_cm": "72i", "that_mode_mostly_changes": ["N5–Hf6"], "free_energy_at_25_C_kJ_per_mol": {"ωB97M-V": -144.3, "PBE0-D3(BJ)": -117.4, "r²SCAN-D4": -138.2, "LC-ωPBE-D3(BJ)": -140.1, "ωB97M-V in C-PCM": -181.5}, "energy_without_thermal_terms_by_ωB97M-V_kJ_per_mol": -202.3, "centre": "Hf6", "centre's_charge": 1.88, "centre's_neighbours": [{"atoms": "Hf6–N5", "group": "NH₂(Hf), which leaves", "length_ang": 3.513, "bond_order": 0.05, "charge": -0.97, "hydrogen_bonds_accepted": 0}, {"atoms": "Hf6–F7", "group": "F", "length_ang": 2.003, "bond_order": 0.63, "charge": -0.6, "hydrogen_bonds_accepted": 0, "angle_from_the_leaving_atom": 61}, {"atoms": "Hf6–F8", "group": "F", "length_ang": 2.047, "bond_order": 0.55, "charge": -0.58, "hydrogen_bonds_accepted": 1, "angle_from_the_leaving_atom": 80}, {"atoms": "Hf6–F9", "group": "F", "length_ang": 1.999, "bond_order": 0.66, "charge": -0.6, "hydrogen_bonds_accepted": 0, "angle_from_the_leaving_atom": 89}, {"atoms": "Hf6–O12", "group": "OH", "length_ang": 2.06, "bond_order": 0.66, "charge": -0.86, "hydrogen_bonds_accepted": 1, "angle_from_the_leaving_atom": 75}, {"atoms": "Hf6–O13", "group": "OH", "length_ang": 1.984, "bond_order": 0.89, "charge": -0.86, "hydrogen_bonds_accepted": 0, "angle_from_the_leaving_atom": 170}], "other_imaginary_modes_counted_as_real_per_cm": ["48i"]}, {"point": "the products' complex", "molecules": "HfH₁₀NO₅⁺ + HfH₂O₂F₃⁻", "free_energy_at_25_C_kJ_per_mol": {"ωB97M-V": -233.9, "PBE0-D3(BJ)": -209.9, "r²SCAN-D4": -231.0, "LC-ωPBE-D3(BJ)": -235.5, "ωB97M-V in C-PCM": -271.9}, "energy_without_thermal_terms_by_ωB97M-V_kJ_per_mol": -301.0, "centre": "Hf6", "centre's_charge": 1.93, "centre's_neighbours": [{"atoms": "Hf6–N5", "group": "NH₃(Hf), which leaves", "length_ang": 6.429, "bond_order": 0, "charge": -0.81, "hydrogen_bonds_accepted": 0}, {"atoms": "Hf6–F7", "group": "F", "length_ang": 1.998, "bond_order": 0.66, "charge": -0.6, "hydrogen_bonds_accepted": 0}, {"atoms": "Hf6–F8", "group": "F", "length_ang": 2.046, "bond_order": 0.55, "charge": -0.58, "hydrogen_bonds_accepted": 1}, {"atoms": "Hf6–F9", "group": "F", "length_ang": 1.988, "bond_order": 0.68, "charge": -0.59, "hydrogen_bonds_accepted": 0}, {"atoms": "Hf6–O12", "group": "OH", "length_ang": 2.041, "bond_order": 0.7, "charge": -0.85, "hydrogen_bonds_accepted": 1}, {"atoms": "Hf6–O13", "group": "OH", "length_ang": 2.01, "bond_order": 0.78, "charge": -0.87, "hydrogen_bonds_accepted": 1}]}], "barrier": {"at_25_C_kJ_per_mol": {"ωB97M-V": 60.2, "PBE0-D3(BJ)": 56.1, "r²SCAN-D4": 57.2, "LC-ωPBE-D3(BJ)": 65.3, "ωB97M-V in C-PCM": 72.5}, "range_over_the_methods_kJ_per_mol": 16.4, "that_range_as_percent_of_ωB97M-V's_barrier": 27, "by_ωB97M-V_it_runs": "from the reactants' complex to saddle 1", "its_parts_by_ωB97M-V_kJ_per_mol": {"energy_in_a_vacuum": 71.6, "the_continuum": 0.7, "zero_point_energy": -7.8, "thermal_enthalpy": 2.6, "minus_T_times_entropy": -6.9}, "the_same_rise_by_the_structures'_B3LYP-D4_kJ_per_mol": 50.6}, "rates": [{"celsius": 25, "barrier_by_ωB97M-V_kJ_per_mol": 60.2, "log10_of_the_rate_per_second_in_pure_water": {"ωB97M-V": 2.3, "PBE0-D3(BJ)": 3.0, "r²SCAN-D4": 2.8, "LC-ωPBE-D3(BJ)": 1.4, "ωB97M-V in C-PCM": 0.1}}, {"celsius": 80, "barrier_by_ωB97M-V_kJ_per_mol": 59.2, "log10_of_the_rate_per_second_in_pure_water": {"ωB97M-V": 4.1, "PBE0-D3(BJ)": 4.7, "r²SCAN-D4": 4.5, "LC-ωPBE-D3(BJ)": 3.4, "ωB97M-V in C-PCM": 2.3}}, {"celsius": 160, "barrier_by_ωB97M-V_kJ_per_mol": 57.8, "log10_of_the_rate_per_second_in_pure_water": {"ωB97M-V": 6.0, "PBE0-D3(BJ)": 6.5, "r²SCAN-D4": 6.3, "LC-ωPBE-D3(BJ)": 5.4, "ωB97M-V in C-PCM": 4.5}}], "net_reaction": {"about": "That bond's reaction with the neutral reagent, between separate molecules in the continuum with no explicit water, each at 1 mol/L but for water, which is pure. Against eight measured equilibria, ωB97M-V's net reactions are 28 kJ/mol (109%) too favourable for the four in which HF replaces a borate's OH, and 6 (47%) off on average for the rest.", "smiles": "O + [OH][Hf]([OH])([OH])[NH][Hf]([F])([F])[F] >> [NH2][Hf]([OH])([OH])[OH] + [OH][Hf]([F])([F])[F]", "free_energy_at_25_C_kJ_per_mol": {"ωB97M-V": -58.1, "PBE0-D3(BJ)": -54.1, "r²SCAN-D4": -57.2, "LC-ωPBE-D3(BJ)": -59.4, "CCSD(T)": -55.1, "ωB97M-V in C-PCM": -58.6}, "energy_without_thermal_terms_by_ωB97M-V_kJ_per_mol": -32.0}, "starts_in_the_search": 13211, "series": ["MF₃–NHM(OH)₃, in which what changes is the element M", "HfF₃–NHHf(OH)₃ with each etchant"], "structures_ang": {"the separate cluster": ["O 0.886 1.630 2.138", "Hf 0.074 0.050 1.242", "O 1.370 -1.406 0.851", "O -1.436 -0.748 2.262", "N -0.527 0.659 -0.649", "Hf -0.089 -0.251 -2.394", "F 1.864 -0.244 -2.573", "F -0.951 0.763 -3.823", "F -0.723 -2.101 -2.276", "H 0.662 1.990 3.008", "H 2.325 -1.301 0.741", "H -2.381 -0.569 2.154", "H -1.074 1.528 -0.682"], "the reactants' complex": ["O -0.702 -2.397 1.772", "Hf -0.494 -1.315 0.096", "O -1.122 -0.162 -1.505", "O 0.566 -2.586 -1.027", "N 1.332 -0.167 0.676", "Hf 1.841 1.948 -0.067", "F 2.956 2.236 1.556", "F 3.363 1.151 -1.119", "F 2.161 3.809 -0.747", "O -1.469 0.386 1.285", "O -2.614 -2.165 -0.259", "O 0.708 1.549 -1.962", "O 0.001 2.430 0.754", "H -1.437 -2.560 2.376", "H -2.005 0.225 -1.584", "H 1.112 -3.328 -0.733", "H 1.298 -0.075 1.698", "H -3.004 -2.149 -1.148", "H -0.063 0.878 -1.855", "H 2.154 -0.752 0.494", "H -2.855 -3.017 0.139", "H 1.213 1.287 -2.747", "H -1.502 0.264 2.246", "H -0.466 3.250 0.541", "H -0.971 1.262 1.120"], "saddle 1": ["O -0.325 0.703 -3.465", "Hf 0.385 -0.162 -1.785", "O 1.051 -1.898 -2.512", "O 1.694 -0.369 0.031", "N -1.303 -0.905 -0.862", "Hf -1.335 -0.158 2.570", "F -2.965 0.245 1.478", "F -0.530 1.570 1.825", "F -2.044 -1.995 2.911", "O -0.004 1.814 -0.716", "O 2.364 0.922 -2.482", "O 0.532 -0.961 2.231", "O -1.500 0.558 4.413", "H -1.264 0.873 -3.621", "H 1.565 -2.593 -2.080", "H 1.254 -0.605 0.927", "H -2.057 -0.358 -0.445", "H 3.200 0.686 -2.047", "H 2.384 0.288 0.210", "H -1.568 -1.890 -0.828", "H 2.354 1.892 -2.526", "H 0.691 -1.891 2.449", "H -0.200 1.785 0.258", "H -1.737 0.024 5.185", "H -0.639 2.427 -1.118"], "the products' complex": ["O 0.327 0.379 1.502", "Hf -1.001 1.316 -0.048", "O -1.728 -0.496 -0.395", "O -2.386 2.003 1.220", "N 0.387 3.153 0.588", "Hf 0.929 -3.208 -0.169", "F 0.177 -4.831 0.722", "F 1.822 -1.555 -0.978", "F 2.485 -4.279 -0.791", "O -1.560 2.379 -1.662", "O 0.881 0.861 -1.295", "O 0.864 -2.141 1.570", "O -0.659 -2.912 -1.364", "H 1.085 0.825 1.908", "H -1.399 -1.344 -0.759", "H -2.629 2.905 1.467", "H -0.081 4.037 0.367", "H 1.264 -0.050 -1.198", "H 0.531 -2.552 2.381", "H 0.610 3.191 1.588", "H 0.827 1.044 -2.246", "H 1.281 3.167 0.090", "H 0.524 -0.621 1.532", "H -1.349 -3.583 -1.472", "H -1.202 2.311 -2.557"]}, "run_times": ["search by a learned potential (OrbMol-v2) plus a model of solvation (25 atoms): 479 s on 32 vCPUs (AMD EPYC).", "convergence of saddles, with the descents to their ends, by B3LYP-D4 in C-PCM water, in PySCF (25 atoms): 1,413 s on 16 vCPUs (AMD EPYC).", "relaxation of the lowest candidates by B3LYP-D4 in C-PCM water, in PySCF, 3 runs (25 atoms): 421 to 999 s each on 16 vCPUs (AMD EPYC, Intel Xeon).", "search by a learned potential (OrbMol-v2) plus a model of solvation, 7 runs (10 to 25 atoms): 53 to 802 s each on 16 vCPUs (AMD EPYC).", "vibrations by B3LYP-D4 in C-PCM water, in PySCF, 3 runs (25 atoms): 609 to 666 s each on 32 vCPUs (AMD EPYC, Intel Xeon).", "def2-TZVPD single points in PySCF, in four functionals in SMD water, and in ωB97M-V also in C-PCM and a vacuum, 4 runs (25 atoms): 712 to 996 s each on 8 vCPUs (Intel Xeon).", "relaxation of the lowest candidates by B3LYP-D4 in C-PCM water, in PySCF (13 atoms): 406 s on 8 vCPUs (AMD EPYC).", "vibrations by B3LYP-D4 in C-PCM water, in PySCF (13 atoms): 249 s on 16 vCPUs (AMD EPYC).", "relaxation of the lowest candidates by B3LYP-D4 in C-PCM water, in PySCF, 5 runs (3 to 12 atoms): 17 to 279 s each on 4 vCPUs (AMD EPYC, Intel Xeon).", "vibrations by B3LYP-D4 in C-PCM water, in PySCF, 5 runs (3 to 12 atoms): 7 to 259 s each on 4 vCPUs (AMD EPYC, Intel Xeon).", "search by a learned potential (OrbMol-v2) plus a model of solvation, 3 runs (3 to 10 atoms): 10 to 248 s each on 4 vCPUs (AMD EPYC).", "def2-TZVPD single points in PySCF, in four functionals in SMD water, and in ωB97M-V also in C-PCM and a vacuum, 6 runs (3 to 13 atoms): 18 to 465 s each on 4 vCPUs (AMD EPYC)."]}